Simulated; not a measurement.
{"formula": "Zn2SeS", "space_group": "P-4m2", "property": "point defect", "of": {"defect": "S vacancy"}, "method": {"name": "HSE06 supercell at one k-point, with the atoms held where r²SCAN left them after a search in PBEsol, and corrected for its size", "program": "VASP 6.6.1, with our DFT code for the band gap and the permittivities, and pydefect 0.10.1 for the correction", "known_error": "Seven anion vacancies' levels were 0.5 eV from measured ones on average."}, "notes": ["The remaining notes are on the crystal's structure and ground state.", "The gap in r²SCAN is typically 20 to 30% too narrow, by our tests."], "caution": "Some of these results are doubtful; see the notes after them.", "structure": {"cell": {"a": 3.909, "c": 5.527}, "sites": [["Zn", "2g", 0, 0.5, 0.2629], ["Se", "1a", 0, 0, 0], ["S", "1c", 0.5, 0.5, 0.5]], "relaxed_in": "r²SCAN", "starting_structure": "a calculated one from the Materials Project"}, "values": {"host_band_gap_eV": 2.76, "stable_charges": [2, 0, -2], "further_charges_may_be_stable": true, "transition_levels": [{"charges": "+2/0", "above_valence_band_eV": 1.54, "below_conduction_band_eV": 1.21}, {"charges": "0/-2", "above_valence_band_eV": 2.56, "below_conduction_band_eV": 0.19}]}, "ground_state": {"method": "r²SCAN", "program": "our DFT code", "energy_above_hull_meV_per_atom": 10, "magnetic_order": "none"}, "notes_on_the_results": {"notes": ["Charges from +2 to −4 were calculated, in a supercell of 48 atoms whose images lie 10.3 Å apart. There, at one mean-value k-point, away from Γ, VASP relaxed 19 defect structures with PBEsol, and then, with r²SCAN, the best at each charge that the defect held. A relaxation stops, often at its first step in the second functional, once it is predicted to gain under 4 meV more in the first or 8 meV in the second, and that gain is counted. One that runs out of steps may have up to 50 meV left. The size correction (after Kumagai and Oba) uses a static permittivity of 9.0.", "VASP then ran HSE06 on five of the defect's structures and on the perfect cell, with the atoms held. Those are the states that were stable in r²SCAN or might become so, and the hybrid hasn't tested any other charge. The valence-band top is the perfect cell's highest level, moved by r²SCAN's step from its k-point to the true top, and the gap of 2.8 eV is HSE06's by our DFT code.", "As the Fermi level rises through the gap, the defect's charge goes from +2 to 0, then −2. (+2/0) lies 1.54 eV above the valence-band top and 1.21 eV below the conduction-band bottom. It takes more than one electron at once (negative U), and there the charge +1 lies 0.45 eV higher. (0/−2) lies 2.56 eV above the valence-band top and 0.19 eV below the conduction-band bottom. It takes more than one electron at once, but there the charge −1 lies 0.02 eV higher, so near that a negative U isn't shown.", "Counting from the valence-band top, the study from r²SCAN's energies, in the same gap, has (+2/0) at 1.48 eV; (0/−2) at 2.45 eV.", "At a charge of +2, its 4 nearest Zn (at first 2.35 Å away) move about 0.65 Å outwards. At a charge of 0, its 4 nearest Zn (at first 2.35 Å away) move by up to 0.5 Å outwards and 0.6 Å inwards. At a charge of −2, its 4 nearest Zn (at first 2.35 Å away) move by 0.3 to 0.6 Å inwards.", "That near the conduction-band bottom, and at so high a charge, (0/−2) may not lie in the gap at all, given the error of the correction for the cell's size.", "HSE06 often makes so wide a gap too narrow, by a few tenths of an eV or, in the widest, by over 2 eV, so levels may lie further from one edge or both than is given, and one just inside the true gap may be missed."]}, "run_times": {"this_property": ["Our DFT code, r²SCAN single point (4 atoms, 96 k-points): 10 s on 4 vCPUs (AMD EPYC 7R43).", "Our DFT code, HSE06 single point (4 atoms, 108 k-points): 9 s on 16 vCPUs (Intel Xeon).", "Our DFT code, r²SCAN single point with band energies (4 atoms, 216 k-points, bands at 4 k-points): 4 s on 4 vCPUs (AMD EPYC 9R45).", "Our DFT code, r²SCAN DFPT Γ-point phonons, permittivity and Born charges with their ground state (4 atoms, 245 k-points, further k-points of its own for the field's response): 20 s on 4 vCPUs (AMD EPYC 9R45).", "pydefect, finite-size charge corrections, 26 runs: 1 to 3 s each on 4 vCPUs, summing to 54 s.", "Its runs, timed or not, include those on the perfect crystal, and the semilocal search for the defect's structures."]}}